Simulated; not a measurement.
{"material": "amorphous Si₃₉Ge₂₅S₃₆", "nominal_atomic_percent": {"Ge": 25.0, "S": 36.0, "Si": 39.0}, "how_its_cells_were_made": "A learned potential (a NEP) cooled 6 melts of about 100 atoms (starting temperature 1200 K) at 0.7 K/ps, under 0.3 GPa, and another, PET-MAD, annealed them. VASP, in r²SCAN+rVV10 without spin, then relaxed each glass's atoms and volume at 0 K. The melts were cooled under a load, which was chosen to bring six trial glasses near their measured densities. So fast a quench leaves more disorder than a real glass has, and the composition may really crystallise or unmix.", "cells": 6, "density": {"method": "The volume that VASP's r²SCAN+rVV10 gave after the learned potential's quench.", "known_error": "It was about 4% under the measured density in 32 chalcogenide glasses and films.", "g_per_cm3": 2.98}, "thermal_conductivity": {"method": "Calculated by the harmonic theory of Allen and Feldman, in r²SCAN+rVV10 without spin, by our plane-wave PAW DFT code. That relaxed each cell's atoms again at its volume, to 0.003 eV/Å, and found its force constants by perturbation theory, at 300 eV and Γ. They were interpolated to 4×4×4 wavevectors, with the long-ranged forces of the Born charges. Those forces are left out in cells 1 and 4, where the filled and empty levels at that k-point, which may be a defect's, lie within 0.5 eV, and the levels there are smeared by 0.05 eV. A mode's diffusivity sums its couplings to the others by the heat flux, and we gave that sum's delta function a Gaussian's standard deviation of 0.73 to 0.76 meV, which is four spacings of the lower half of the modes. The modes have Bose–Einstein statistics, and the structure is frozen at every temperature. Anharmonicity, the long free paths of sound waves, any electrons' heat and a film's interfaces are left out.", "known_error": "It usually reads low, and it failed its check on changes. For about 35 chalcogenide glasses and films at room temperature, it gave a median of about 0.75 of the measured value, and 0.6 to 1.15 for eight in ten. Most bulk selenides read about 0.7, as did Ge₂Sb₂Te₅, the best-measured film, while one laboratory's films and two Te-rich glasses mostly read high. It followed the changes among bulk Ge–Ga–Se glasses, but among like tellurides it did worse than assuming none. Other temperatures are unchecked, and many such glasses soften or crystallise below 600 K.", "numerical_tests": "In tests on about ten chalcogenide cells, another k-point moved the value at 300 K by up to 4%, and the recommended 500 eV by about 1% at most. Leaving out the Born charges' forces lowered it by 2 to 6%. VASP's force constants, with our own sum, gave 7% more in one cell. Twice the atoms moved GeSe₂'s by −1 ± 3%.", "cautions": ["Some of these results are doubtful; see the notes after them."], "at_300_k_w_per_m_k": 0.32, "its_standard_error_over_the_cells": 0.007, "by_cell_at_300_k_w_per_m_k": {"1": 0.306, "2": 0.339, "3": 0.304, "4": 0.322, "5": 0.343, "6": 0.308}, "thermal_diffusivity_at_300_k_mm2_per_s": 0.205, "by_temperature_w_per_m_k": {"100 K": 0.244, "150 K": 0.283, "200 K": 0.303, "250 K": 0.314, "300 K": 0.32, "400 K": 0.328, "500 K": 0.331, "600 K": 0.333}, "notes_on_the_results": {"cautions": ["In cell 2, halving or doubling the Gaussian changes the value at 100 K by 10%."]}}, "minimum_thermal_conductivity": {"method": "Cahill and Pohl's formula, for comparison, with the speeds of sound from Voigt's averages of VASP's r²SCAN+rVV10 elastic constants. For those a learned potential proposed how the ions follow a strain.", "known_error": "It reads high. For about 35 chalcogenides, the value at 300 K was a median 1.3 times the measured one, and 1.1 to 2.1 for eight in ten. Such cells' Young's moduli average about 14% under the measured ones, so the speeds are probably a little low.", "longitudinal_and_transverse_speeds_km_per_s": [4.87, 2.85], "at_300_k_w_per_m_k": 0.68, "at_high_temperature_w_per_m_k": 0.74}, "thermodynamics": {"method": "Our harmonic sums over the same r²SCAN+rVV10 modes of our DFT code, at constant volume.", "known_error": "They weren't checked against measurements. They leave out anharmonicity, expansion, the glass transition and the configurational entropy.", "heat_capacity_j_per_g_k": {"100 K": 0.274, "150 K": 0.377, "200 K": 0.447, "250 K": 0.493, "300 K": 0.523, "400 K": 0.558, "500 K": 0.577, "600 K": 0.588}, "vibrational_entropy_at_300_k_j_per_k_and_mole_of_atoms": 26.4, "zero_point_energy_mev_per_atom": 49.0}, "vibrations": {"method": "Our sums over the same harmonic r²SCAN+rVV10 modes and Allen–Feldman diffusivities of our DFT code, with the cells pooled. A participation ratio is 1 where all atoms share a mode's energy equally.", "known_error": "They weren't checked against measurements. In four cells of various glasses, VASP's wavenumbers agreed within about 5 cm⁻¹ (root mean square). So small a cell describes the lowest band poorly, and overstates a localised mode's participation ratio.", "columns": ["per cent of the modes", "their mean diffusivity in mm²/s", "per cent of the conductivity at 300 K", "their mean participation ratio at Γ", "per cent of the infrared intensity at Γ, by the Born charges of cells 2, 3, 5 and 6"], "by_wavenumber_per_cm": {"0 to 50": [2.4, 0.979, 13.5, 0.2, 0.2], "50 to 100": [13.5, 0.4, 30.5, 0.38, 1.8], "100 to 150": [15.9, 0.287, 25.3, 0.42, 3.2], "150 to 200": [12.9, 0.208, 14.4, 0.45, 3.8], "200 to 250": [9.6, 0.147, 7.4, 0.34, 3.0], "250 to 300": [7.1, 0.078, 2.8, 0.23, 3.4], "300 to 350": [5.8, 0.05, 1.3, 0.15, 6.6], "350 to 400": [8.1, 0.045, 1.6, 0.14, 10.6], "400 to 450": [6.9, 0.032, 0.9, 0.12, 15.3], "450 to 500": [8.9, 0.04, 1.3, 0.14, 27.9], "500 to 550": [6.8, 0.034, 0.8, 0.12, 15.3], "550 to 600": [2.1, 0.016, 0.1, 0.06, 8.4], "600 to 650": [0.1, 0.001, 0.0, 0.03, 0.5]}}, "dielectric_response": {"method": "Perturbation theory in r²SCAN+rVV10 by our DFT code, on one shifted k-point, with the ions' part from the harmonic modes at Γ. One soft mode can dominate that part in a cell, so these are medians over cells 2, 3, 5 and 6.", "known_error": "These weren't checked against measurements, and defect levels in a quenched cell's gap can inflate them. In 99 chalcogenide cells the electronic constant was a median 6% above that of a method in VASP, and the static one 9%. In cells 2, 3, 5 and 6, the program warned that the k-points may be too few for this response.", "electronic_dielectric_constant": 10.2, "static_dielectric_constant": 13.5, "mean_born_charges_e": {"Ge": 0.48, "S": -1.81, "Si": 1.36}}, "run_times": ["r²SCAN+rVV10 relaxation, perturbation theory and Allen–Feldman sums in our DFT code, 2 runs (100 atoms): 325 to 353 s each on 16 vCPUs (AMD EPYC).", "r²SCAN+rVV10 relaxation, perturbation theory with a field and Allen–Feldman sums in our DFT code, 4 runs (100 atoms): 441 to 519 s each on 16 vCPUs (AMD EPYC)."]}